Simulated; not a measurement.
{"formula": "La5Sn3", "space_group": "I4/mcm", "property": "electric field gradients and quadrupole couplings", "method": {"name": "r²SCAN", "program": "dft", "known_error": "In our tests on 74 crystals, none a known magnet or with a U, 83 quadrupole couplings lay typically 10% from the measured ones, but small ones can be far off, and in four salts with nearly degenerate d orbitals Fe's Mössbauer splittings were mostly 1.6 to 3 times too large."}, "notes": ["The gradients are for atoms at rest. Vzz is the tensor's principal value of largest size. A coupling is the size of eQVzz/h, for the isotope's tabulated quadrupole moment Q (Stone, IAEA, INDC(NDS)-0833, 2021). A site's number counts its element's sites in the structure's order.", "Spin–orbit coupling is left out, which can move the gradients at and beside Sn. In our tests it moved some heavy elements' by next to nothing, and Bi's in Bi₂Se₃ by over half.", "The gradients are those of the magnetic state, whose order, uneven filling of the orbitals or slight distortion can give a site a gradient or an asymmetry that the structure's symmetry forbids. Where it makes a site's atoms differ, the largest is given. An NQR line leaves out the hyperfine field of that order, which would split it.", "The remaining notes are on the crystal's structure and ground state.", "r²SCAN can give a metal moments that are too large, or that the real one lacks, and can choose the wrong order."], "caution": "Some of these results are doubtful; see the notes after them.", "values": {"sites": {"La1": {"Vzz_1e21_V_per_m2": 21.2, "asymmetry": 0.0, "Vzz_axis": "along c (towards a neighbouring La)", "isotope": "139La", "quadrupole_coupling_size_MHz": 105, "highest_NQR_line_MHz": 22.6}, "La2": {"Vzz_1e21_V_per_m2": -5.35, "asymmetry": 0.5, "Vzz_axis": "at right angles to c", "isotope": "139La", "quadrupole_coupling_size_MHz": 26.6, "highest_NQR_line_MHz": 5.56}, "Sn1": {"Vzz_1e21_V_per_m2": 20.4, "asymmetry": 0.0}, "Sn2": {"Vzz_1e21_V_per_m2": -7.92, "asymmetry": 0.88}}}, "structure": {"cell": {"a": 12.849, "c": 6.47}, "sites": [["La", "4b", 0, 0.5, 0.25], ["La", "16k", 0.0833, 0.2152, 0], ["Sn", "4a", 0, 0, 0.25], ["Sn", "8h", 0.1602, 0.6602, 0]], "relaxed_in": "r²SCAN", "starting_structure": "a calculated one from the Materials Project"}, "ground_state": {"method": "r²SCAN", "program": "dft", "energy_above_hull_meV_per_atom": 0, "magnetic_order": "ferromagnetic"}, "notes_on_the_results": {"notes": ["At Sn1 and Sn2, a coarser mesh of k-points may change the gradient by up to a quarter, or by 0.04 × 10²¹ V/m² where it is small.", "Where the asymmetry is near 1, Vzz's sign and axis say little."]}, "run_times": {"this_property": ["r²SCAN single point with electric field gradients, 2 runs (16 atoms, spin-polarised): 54 s (360 k-points) and 56 s (160 k-points) on 16 vCPUs (AMD EPYC)."]}}